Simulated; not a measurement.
{"property": "XPS core-level shifts at a defect", "host": "hexagonal La₂O₃", "formula": "La2O3", "space_group": "P-3m1", "defect": "Ge on a site of La next to Ge on a site of La", "symbol": "Ge_La–Ge_La(-2)", "charge": -2, "series": ["Core-level shifts of Ge in hexagonal La₂O₃", "Core-level shifts of the host's atoms around a guest on a site of La next to Ge on a site of La in hexagonal La₂O₃"], "method": "Every value is calculated by DFT, and not measured, in the plane-wave PAW program VASP 6.6.1. The cell has 120 sites, on a lattice from r²SCAN in our DFT code, with one mean-value k-point, a cutoff of 410 eV, a finer grid for the density than usual and the PAW files Ge_d_GW, La and O. The start is the lowest state of this charge in an earlier search of many sites, shapes and spins, in r²SCAN and HSE06. Its relaxation is in the meta-GGA r²SCAN, as a closed shell. That state's bonds, charges and core levels are used to choose at most three atoms, within 5.5 Å of the defect. On that structure, r²SCAN, the screened hybrid HSE06 and the GGA PBEsol give each one's binding energy as the difference of two total energies (ΔSCF), without and with a whole core hole. Its electron leaves the cell, the valence electrons relax, and the atoms and the other core electrons are held. The hole has no spin, and there is no spin–orbit coupling. Such an energy holds a constant of the PAW file, so only its shift is given, from a reference in the same supercell. Our own code aligns each cell with the perfect one by its far atoms' core levels, and takes out the potential of a charged defect's images, as Kumagai and Oba's point charges (Phys. Rev. B 89, 195205) in the crystal's calculated static permittivity. Bader charges are from critic2, with the smooth valence density summed in the whole density's basins, so they can differ from all-electron ones. The warm-ups start from neutral atoms' density, which in a charged cell draws a harmless warning from VASP's mixer (BRMIX).", "definitions": "A positive shift is to a higher binding energy. It's that between two peaks of one sample, with one Fermi level, in the limit of few defects. A defect that moves the Fermi level also moves all the peaks together, which isn't counted. A charged defect's own potential is counted, with no screening by free carriers or by a nearby defect of the other sign. The initial-state part is from the Kohn–Sham core level in the ground state, and the screening part is the rest, which is negative where the electrons screen the hole better than at the reference. The final state is the one that an SCF with a closed shell reached, and there are no satellites, widths or intensities. Few atoms lie beside a dilute defect, so a shift doesn't show that its peak could be seen. A small v is a vacancy.", "lab_check": "This method missed its lab check, whose mark was a mean miss of 25%. On 36 shifts of a host's atom with one or two known bonds changed, r²SCAN's mean miss was 0.63 eV, or 56% of the measured shifts' mean size (59% in HSE06 and 52% in PBEsol). Of the 34 that were measured at 0.3 eV or more, it gave 33 the right sign and 1 almost no shift, but it gave the smaller shift of Si–H in silicon the wrong sign. All are lines of O, C, Si, Ge or As, so no metal's line was checked, and none was measured at a lone defect in a bulk crystal. They are of the same bond at a surface, at an interface or in a film, where its strain, screening and charge differ. Our shift was too large in 13 of the 14 where our defect was charged (mostly O–H), and too small in 15 of the 22 where it was neutral. On 6 shifts between two forms of a guest, mostly in heavily doped or implanted samples, r²SCAN's mean miss was 2.55 eV (89%), with every sign right. Most of that miss is from two shifts in SiO₂ between forms of opposite charge, which it made about 2.5 times too large.", "known_error": "In our tests in r²SCAN, a cell about twice as large moved 35 shifts at 16 charged defects by a mean 0.02 eV (1.5% of their mean size) and at most 0.08, and 12 shifts at 6 neutral ones by a mean 0.04 eV (6%) and at most 0.15, at a deep defect in silicon. A cutoff of 600 eV with harder PAW files for the light elements moved 20 shifts by a mean 0.01 eV (0.7%). Like atoms' core levels in the perfect cells differ by up to 0.04 eV, and mostly by under 0.01, so a shift of under 0.1 eV means little. Searching 61 defects again, with three times the random moves, found a lower state at 7 of their 183 stable charges (4%).", "lines": [{"line": "Ge 2p", "atom": "Ge2", "which": "the defect's own Ge", "neighbours_in_r²SCAN": "3 O at 1.83 to 2.10 Å", "Bader_charge_in_r²SCAN_e": 1.22, "against": "the line of Ge_La(+1) in the same crystal", "shift_eV": {"r²SCAN": -1.53, "HSE06": -1.55, "PBEsol": -1.41}, "agreement_between_methods": "The three methods agree on the sign. They span 0.14 eV, or 9% of their mean size.", "parts_in_r²SCAN_eV": {"initial_state": -1.29, "screening": -0.24}, "alignment_and_images_included_in_r²SCAN_eV": -0.39, "reference_sites_in_r²SCAN": [{"neighbours": "4 O at 1.77 to 1.82 Å", "Bader_charge_e": 2.36}]}, {"line": "Ge 2p", "atom": "Ge4", "which": "the defect's own Ge", "neighbours_in_r²SCAN": "3 O at 1.93 to 1.95 Å", "Bader_charge_in_r²SCAN_e": 1.24, "against": "the line of Ge_La(+1) in the same crystal", "shift_eV": {"r²SCAN": -1.35, "HSE06": -1.38, "PBEsol": -1.26}, "agreement_between_methods": "The three methods agree on the sign. They span 0.12 eV, or 9% of their mean size.", "parts_in_r²SCAN_eV": {"initial_state": -1.16, "screening": -0.19}, "alignment_and_images_included_in_r²SCAN_eV": -0.38, "reference_sites_in_r²SCAN": [{"neighbours": "4 O at 1.77 to 1.82 Å", "Bader_charge_e": 2.36}]}, {"line": "O 1s", "atom": "O1", "which": "part of the defect itself, on no site of O's own or sharing one", "neighbours_in_r²SCAN": "1 Ge at 1.83 Å and 2 La at 2.35 to 2.46 Å", "Bader_charge_in_r²SCAN_e": -1.35, "against": "the mean line of O's sites in the perfect crystal", "shift_eV": {"r²SCAN": 0.12, "HSE06": 0.09, "PBEsol": 0.07}, "agreement_between_methods": "The three methods don't settle the sign, as at least one is within 0.1 eV of zero. They span 0.05 eV.", "parts_in_r²SCAN_eV": {"initial_state": 0.04, "screening": 0.08}, "alignment_and_images_included_in_r²SCAN_eV": -0.43, "reference_sites_in_r²SCAN": [{"share": 0.33, "neighbours": "6 La at 2.73 Å", "Bader_charge_e": -1.44, "shift_from_the_mean_eV": -0.27}, {"share": 0.67, "neighbours": "4 La at 2.37 to 2.45 Å", "Bader_charge_e": -1.37, "shift_from_the_mean_eV": 0.13}]}], "structure_in_r²SCAN": {"shape": "One O lies between the sites, with 1 Ge at 1.83 Å, 2 La at 2.35 to 2.46 Å and 3 O at 2.73 to 2.82 Å. One Ge lies 0.72 Å from a 7-fold site of La, with 3 O at 1.83 to 2.10 Å. One O lies between the sites, with 4 La at 2.31 to 2.58 Å and 3 O at 2.87 to 2.91 Å. One Ge lies 0.42 Å from a 7-fold site of La, with 3 O at 1.93 to 1.95 Å. A 4-fold site of O is empty, 1.13 Å from the O, 2.29 Å from the Ge and 3.70 Å from the O. A 4-fold site of O is empty, 2.23 Å from the O, 2.74 Å from the Ge and 1.04 Å from the O. The two empty sites are 2.89 Å apart. The empty site of O is of kind 2 of 2, which has 4 La at 2.37 to 2.45 Å in the perfect crystal. The empty site of O is of kind 2 of 2, which has 4 La at 2.37 to 2.45 Å in the perfect crystal.", "largest_force_eV_per_Å": 0.02, "nearest_and_most_shifted_atoms": {"columns": "atom, x, y and z (Å from the defect's middle), Bader charge (e), and initial-state shift (eV; Ge 2p, La 3d and O 1s) from its own site in the perfect crystal, or for one of the defect's own atoms from its reference", "rows": ["O1 0.887 0.332 -0.252 -1.35 +0.04", "Ge2 0.744 -0.979 -1.517 +1.22 -1.29", "O3 0.066 -1.353 2.174 -1.37 -0.40", "Ge4 -1.906 2.189 -0.896 +1.24 -1.16", "O5 1.944 -2.230 -0.725 -1.37 +0.38", "O6 -1.670 2.049 1.015 -1.38 +0.30", "O7 -3.638 1.336 -0.680 -1.37 +0.22", "O8 -1.977 4.119 -0.665 -1.37 +0.23", "O9 2.216 -0.074 -2.711 -1.41 +0.34", "La10 2.120 -2.348 1.803 +2.08 +0.01", "La11 -1.953 -2.430 1.777 +2.06 -0.22", "La12 0.241 0.966 1.919 +2.10 -0.11", "La13 2.109 2.228 -1.231 +2.10 -0.07", "La14 0.062 -1.319 4.756 +2.08 -0.16", "O15 2.105 2.276 1.238 -1.37 -0.21", "O16 0.074 -3.907 3.489 -1.41 -0.27", "O17 -1.993 -2.476 -0.552 -1.34 -0.47", "O18 0.499 3.456 -2.756 -1.41 -0.44", "O19 -4.134 3.524 -2.923 -1.42 -0.41", "O20 0.177 -3.957 -2.882 -1.41 -0.46", "O21 -2.258 -0.301 -3.156 -1.38 -0.67", "La22 -3.854 1.023 -4.309 +2.09 -0.39", "La23 2.054 4.395 -4.335 +2.08 -0.41"]}, "references": {"Ge_La(+1)": "One Ge lies 0.79 Å from a 7-fold site of La, with 4 O at 1.77 to 1.82 Å."}, "primitive_cell_Å": ["3.9352 0.0000 0.0000", "-1.9676 3.4080 0.0000", "0.0000 0.0000 6.1270"], "supercell_matrix": [[2, 4, 0], [2, -2, 0], [-1, -2, -2]], "nearest_image_Å": 13.6}, "run_times": ["r²SCAN relaxation in VASP, with core levels and a triplet's single point, 2 runs (120 atoms): 2,466 to 3,603 s each on 16 vCPUs (AMD EPYC).", "r²SCAN relaxation of the perfect cell in VASP, with core levels (120 atoms): 924 s on 16 vCPUs (AMD EPYC).", "r²SCAN single point in VASP, for Bader charges, with no result: 3,294 s on 16 vCPUs (AMD EPYC).", "r²SCAN single point in VASP, and its Bader charges in critic2 (120 atoms): 334 s on 32 vCPUs (AMD EPYC).", "r²SCAN single point in VASP, and its Bader charges in critic2, 2 runs (120 atoms): 813 to 1,362 s each on 16 vCPUs (AMD EPYC, Intel Xeon).", "r²SCAN single points without a core hole and with each, in VASP, from a semilocal warm-up, 3 runs (120 atoms): 2,161 to 2,536 s each on 16 vCPUs (AMD EPYC, Intel Xeon).", "HSE06 single point without a core hole, in VASP, from a semilocal warm-up, 3 runs (120 atoms): 1,653 to 2,067 s each on 16 vCPUs (AMD EPYC, Intel Xeon).", "HSE06 single point with a core hole, in VASP, from a semilocal warm-up, 6 runs (120 atoms): 1,311 to 1,988 s each on 16 vCPUs (AMD EPYC, Intel Xeon).", "PBEsol single points without a core hole and with each, in VASP, from a semilocal warm-up, 3 runs (120 atoms): 292 to 1,022 s each on 16 vCPUs (AMD EPYC, Intel Xeon).", "PBEsol single point without a core hole, in VASP, from a semilocal warm-up (120 atoms): 240 s on 16 vCPUs (AMD EPYC)."]}